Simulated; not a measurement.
{"material": "Fm-3m SrF₂(111) on monolayer SnS₂", "what": "A dielectric film's permittivity, and the inverse capacitance of its ideal interface, calculated in r²SCAN+rVV10", "check_against_measurements": "The interface capacitance from this method failed its check against measurements, so it is only an ideal, abrupt interface's and shouldn't be taken for a real device's. On six measured capacitors it did worse than guessing, being about 60 m²/F too low for two of amorphous Al₂O₃, for which sapphire stood in, and from 7 too low to 9 too high for the others. The permittivities were far better than guessing, but also missed the bars that were set beforehand: the static one through a few crystals with soft modes, and the electronic one narrowly.", "cell": {"method": "Both lattices are from r²SCAN+rVV10 in VASP, and the channel is strained to fit the film. This is the pair's smallest fit, whose faces needn't be those that would grow. The learned potential PET-MAD, with D3's dispersion, relaxed 32 placings and chose the endings and how the two lie, on a thicker channel that was then cut to one layer. r²SCAN+rVV10 in our DFT code then relaxed the stack to 0.01 eV/Å, within any symmetry that it nearly had, and with the channel's furthest plane of atoms held where that potential left it. The DFT runs have no spin. It wasn't searched for unstable modes, and nothing tests whether the two would react.", "film": {"bulk_lattice_lengths_A": [5.774, 5.774, 5.774], "atoms": 147, "thickness_between_outer_atoms_A": 21.5, "plane_at_the_interface_before_relaxing": "7 F"}, "channel": {"bulk_lattice_lengths_A": [3.664, 3.664, 5.928], "atoms": 27, "thickness_between_outer_atoms_A": 3.0, "plane_at_the_interface_before_relaxing": "9 S", "strain_in_the_plane": "−1.7% and −1.7%"}, "shortest_distance_across": "2.96 Å, from the channel's S to the film's F"}, "warnings": ["The film meets the channel with a bare cut of its crystal, whose atoms lack neighbours. A real, passivated face may lie further off, and each Å of vacuum adds 11.3 m²/F."], "definitions": "The permittivity is along the film's normal. For a film of thickness t, 1/C per area is t/(ε ε₀) plus this one interface's inverse capacitance, and a capacitor's other interface adds its own. t counts from where the film would begin if all its atoms had the density of its middle, and each Å by which that plane is moved into the film adds 11.29/ε m²/F. A negative value only means that the film acts thinner than t. The added oxide thickness is the same quantity in Å of SiO₂. The channel's quantum capacitance is left out, and is a further term in series, which can be far larger. Here t counts from 1.85 Å above the channel's highest atom. Our DFT code's own output counts t from the input's dielectric_boundary, midway between the two sides, so it prints another value.", "with_relaxed_ions": {"method": "r²SCAN+rVV10, on 4×4 k-points with 0.026 eV of Fermi–Dirac smearing. A charged sheet over the film draws in 3×10¹² electrons per cm², and the values come from a straight line through the potential's change in the film. The ions relax in its field, at 0 K, with the film free along its normal and in shear but clamped in its plane. Constant forces cancel those that the first relaxation left.", "program": "Our DFT code (PAW, 500 eV)", "known_error": "The permittivity was a median of 4% from measurements at room temperature, on 39 crystals, but four of the five measured above 30 came out 18 to 110% too high. The inverse capacitance failed its check, and in trials on about 40 stacks a thicker film, a tighter relaxation or an electrode's finer k-mesh moved it by up to 0.8 m²/F, but for one that then fell into another structure.", "errors_from_the_lines_bend_and_any_leak_alone": {"permittivity": 0.01, "inverse_capacitance_m2_per_F": 0.03}, "static_permittivity": 6.39, "inverse_interface_capacitance_m2_per_F": 6.2, "added_oxide_thickness_A": 2.1}, "with_frozen_ions": {"method": "r²SCAN+rVV10, on 4×4 k-points with 0.026 eV of Fermi–Dirac smearing. A charged sheet over the film draws in 3×10¹² electrons per cm², and the values come from a straight line through the potential's change in the film. The ions are frozen.", "program": "Our DFT code (PAW, 500 eV)", "known_error": "The permittivity was 5% too high on average, against 36 measured crystals. This inverse capacitance wasn't compared with measurements. A k-mesh twice as fine moved it by up to 0.3 m²/F on ten electrodes. VASP repeated it within 0.5 on five of the six stacks that had a value in both codes.", "errors_from_the_lines_bend_and_any_leak_alone": {"permittivity": 0.0006, "inverse_capacitance_m2_per_F": 0.02}, "electronic_permittivity": 2.18, "inverse_interface_capacitance_m2_per_F": 9.5, "added_oxide_thickness_A": 3.3}, "bulk_crystal": {"method": "The dielectric response of the film's bulk crystal in r²SCAN+rVV10, along the film's normal, at 0 K and in a fixed cell", "program": "our DFT code", "known_error": "Against measurements, the electronic value was 5% too high on average (41 crystals). The static one was a median of 5% off (43), but up to 60% too high where a mode is soft, and over three times too high in rutile.", "pressure_at_this_lattice_GPa": -0.4, "static_permittivity": 6.49, "electronic_permittivity": 2.18}, "structure": {"about": "As relaxed above. The first 147 atoms are the film's.", "cell_in_the_plane_A": [[-2.041, 10.607], [-8.165, -7.072]], "symbols": "F Sr F F Sr F F Sr F F Sr F F Sr F F Sr F F Sr F F Sr F F Sr F F Sr F F Sr F F Sr F F Sr F F Sr F F Sr F F Sr F F Sr F F Sr F F Sr F F Sr F F Sr F F Sr F F Sr F F Sr F F Sr F F Sr F F Sr F F Sr F F Sr F F Sr F F Sr F F Sr F F Sr F F Sr F F Sr F F Sr F F Sr F F Sr F F Sr F F Sr F F Sr F F Sr F F Sr F F Sr F F Sr F F Sr F F Sr F F Sr F F Sr F S Sn S S Sn S S Sn S S Sn S S Sn S S Sn S S Sn S S Sn S S Sn S", "positions_A": "-5.97 -1.17 33.28; -5.97 -3.53 32.48; -3.93 -2.35 31.64; -5.97 -3.53 30.01; -3.93 -2.35 29.16; -5.97 -1.17 28.34; -3.93 -2.35 26.67; -5.97 -1.17 25.84; -5.97 -3.53 25.01; -5.97 -1.17 23.35; -5.97 -3.53 22.52; -3.93 -2.35 21.69; -5.97 -3.53 20.02; -3.93 -2.35 19.20; -5.97 -1.17 18.37; -3.93 -2.35 16.70; -5.97 -1.17 15.88; -5.97 -3.53 15.04; -5.97 -1.17 13.40; -5.97 -3.52 12.57; -3.93 -2.35 11.75; -8.01 2.36 33.28; -8.01 0.01 32.48; -5.97 1.19 31.64; -8.01 0.01 30.01; -5.97 1.19 29.16; -8.01 2.36 28.34; -5.97 1.19 26.67; -8.01 2.36 25.84; -8.01 0.01 25.01; -8.01 2.36 23.35; -8.01 0.01 22.52; -5.97 1.19 21.69; -8.01 0.01 20.03; -5.97 1.19 19.20; -8.01 2.36 18.37; -5.97 1.18 16.70; -8.01 2.36 15.88; -8.01 0.01 15.03; -8.00 2.36 13.40; -8.01 0.01 12.56; -5.96 1.18 11.75; -3.93 2.36 33.28; -3.93 0.01 32.48; -1.89 1.19 31.64; -3.93 0.01 30.01; -1.89 1.19 29.16; -3.93 2.36 28.34; -1.89 1.19 26.67; -3.93 2.36 25.84; -3.93 0.01 25.01; -3.93 2.36 23.35; -3.93 0.01 22.52; -1.89 1.19 21.69; -3.93 0.01 20.03; -1.89 1.18 19.20; -3.93 2.36 18.37; -1.89 1.18 16.70; -3.93 2.36 15.87; -3.93 0.00 15.04; -3.94 2.37 13.40; -3.94 0.00 12.56; -1.89 1.16 11.84; -5.97 5.90 33.28; -5.97 3.54 32.48; -3.93 4.72 31.64; -5.97 3.54 30.01; -3.93 4.72 29.16; -5.97 5.90 28.34; -3.93 4.72 26.67; -5.97 5.90 25.84; -5.97 3.54 25.01; -5.97 5.90 23.35; -5.97 3.54 22.52; -3.93 4.72 21.69; -5.97 3.54 20.03; -3.93 4.72 19.20; -5.97 5.90 18.37; -3.93 4.72 16.70; -5.97 5.90 15.87; -5.97 3.54 15.03; -5.96 5.91 13.40; -5.96 3.54 12.56; -3.93 4.72 11.75; -8.01 -4.71 33.28; -10.05 3.54 32.48; -8.01 4.72 31.64; -8.01 -7.06 30.01; -8.01 4.72 29.16; -8.01 -4.71 28.34; -8.01 4.72 26.67; -8.01 -4.71 25.84; 0.16 0.01 25.01; -8.01 -4.71 23.35; 0.16 0.01 22.52; -8.01 4.72 21.69; 0.15 0.01 20.02; -8.01 4.72 19.20; -8.01 -4.71 18.37; -8.01 4.72 16.70; -8.01 -4.71 15.87; -1.89 10.61 15.04; -8.02 -4.70 13.40; -1.88 10.61 12.58; -8.00 4.74 11.83; -1.89 5.90 33.28; -1.89 3.54 32.48; -8.01 -2.35 31.64; -1.89 3.54 30.01; -8.01 -2.35 29.16; -1.89 5.90 28.34; -8.01 -2.35 26.67; -1.89 5.90 25.84; -1.89 3.54 25.01; -1.89 5.90 23.35; -1.89 3.54 22.52; -8.01 -2.35 21.69; -1.89 3.54 20.02; -8.01 -2.35 19.20; -1.89 5.90 18.37; -8.01 -2.35 16.70; -1.89 5.90 15.87; -1.89 3.54 15.04; -1.90 5.90 13.40; -1.90 3.54 12.57; -8.04 -2.34 11.79; -1.89 -1.17 33.28; -3.93 7.08 32.48; -1.89 8.26 31.64; -3.93 7.08 30.01; -1.89 8.26 29.16; -1.89 -1.17 28.34; -1.89 8.26 26.67; -1.89 -1.17 25.84; -3.93 7.08 25.01; -1.89 -1.17 23.35; -3.93 7.08 22.52; -1.89 8.26 21.69; -3.93 7.08 20.03; -1.89 8.26 19.20; -1.89 -1.17 18.37; -1.89 8.26 16.70; -1.89 -1.18 15.87; -3.93 7.08 15.03; -1.89 -1.19 13.40; -3.93 7.08 12.56; -1.87 8.25 11.78; -4.33 4.96 6.04; -6.38 4.55 7.52; -5.70 6.50 9.03; -2.99 -2.12 6.05; -5.01 -2.51 7.55; -4.32 -0.53 9.04; -3.67 1.43 6.06; -5.70 1.03 7.59; -5.01 3.01 9.03; -1.63 7.31 6.05; -3.66 6.92 7.54; -3.00 8.91 9.00; -0.27 0.24 6.00; -2.30 -0.14 7.51; -1.59 1.84 8.98; -0.93 3.81 6.03; -2.97 3.40 7.52; -2.28 5.36 9.03; -7.04 2.57 6.05; -9.11 2.21 7.50; -8.45 4.15 8.97; -5.67 -4.47 6.03; -7.73 -4.87 7.46; -7.04 -2.94 9.01; -6.37 -0.93 6.08; -8.42 -1.33 7.55; -7.77 0.64 9.03"}, "run_times": ["structure search with the learned potential PET-MAD and D3 (201 atoms): 296 s on 16 vCPUs (Intel Xeon).", "r²SCAN+rVV10 relaxation of the stack in our DFT code (174 atoms): 549 s on 32 vCPUs (AMD EPYC).", "r²SCAN+rVV10 gating of the stack with frozen ions in our DFT code (174 atoms): 824 s on 32 vCPUs (AMD EPYC).", "r²SCAN+rVV10 gating of the stack with relaxed ions in our DFT code (174 atoms): 4,319 s on 60 vCPUs (Intel Xeon).", "r²SCAN+rVV10 dielectric response of the bulk crystal in our DFT code (3 atoms): 11 s on 16 vCPUs (AMD EPYC)."]}